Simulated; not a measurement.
{"formula": "AgIn2AsSe2", "space_group": "I-4m2", "property": "shifts of the vibrations at Γ with pressure", "method": {"name": "harmonic modes at Γ, from force constants by displacements in r²SCAN+rVV10, in cells with 1% less and more volume, with the shape and atoms relaxed", "program": "The DFT code, with our own scripts for the modes and their slopes", "known_error": "In our tests on 14 insulators without moments, half of 62 measured slopes, all under 10 cm⁻¹ per GPa, were met within 0.4, and nine in ten within 1.1."}, "notes": ["A Grüneisen parameter is −d ln ν/d ln V, and a slope is that times the frequency over the bulk modulus, both at zero pressure and 0 K.", "Under 50 cm⁻¹ neither a Grüneisen parameter nor a slope counts as a value, since a small error in the forces can change them much.", "In our tests, two codes' Grüneisen parameters differed by up to 0.15 for lines above 170 cm⁻¹, and mostly by up to 0.4 for those from 90 to 150, and none under 90 was compared. For a line near 90 cm⁻¹ that pressure softens fast, they were −5.9 and −4.4.", "Polar modes are taken at their transverse frequencies.", "In our tests on 20 non-magnetic metals in r²SCAN, 1.5 times the k-points along each axis changed the highest line's Grüneisen parameter by 3% or less in 18, and by 10 and 14% in the other two.", "The k-points can move a metal's low modes far: in our tests a denser mesh raised one by half in one metal, and made a large imaginary one real in another.", "The remaining notes are on the crystal's structure and ground state.", "r²SCAN+rVV10 puts Cu's and Ag's filled d levels too high, so such a compound's gap is typically 0.6 to 1.1 eV too narrow, and can close."], "structure": {"cell": {"a": 4.247, "c": 18.492}, "sites": [["Ag", "2a", 0, 0, 0], ["In", "4e", 0, 0, 0.3327], ["As", "2c", 0, 0.5, 0.25], ["Se", "4f", 0, 0.5, 0.5841]], "relaxed_in": "r²SCAN+rVV10", "starting_structure": "a calculated one, made by putting other elements into a structure from the Materials Project or the Crystallography Open Database and relaxing it with the learned potential PET-OMat"}, "values": {"highest_mode_slope_cm-1_per_GPa": 4.5, "highest_mode_gruneisen_parameter": 1.12, "least_gruneisen_parameter_of_modes_from_50_cm-1": 1.12, "modes": [{"frequency_cm-1": 27, "symmetry": "E", "allowed_in": "Raman and infrared", "gruneisen_parameter": null, "slope_cm-1_per_GPa": null, "kinetic_energy_and_motion": "Ag 51%, Se 23%, In 20%"}, {"frequency_cm-1": 47, "symmetry": "E", "allowed_in": "Raman and infrared", "gruneisen_parameter": null, "slope_cm-1_per_GPa": null, "kinetic_energy_and_motion": "In 69%, Se 17%"}, {"frequency_cm-1": 101, "symmetry": "B2", "allowed_in": "Raman and infrared", "gruneisen_parameter": 2.1, "slope_cm-1_per_GPa": 3.8, "kinetic_energy_and_motion": "Ag 77%"}, {"frequency_cm-1": 116, "symmetry": "A1", "allowed_in": "Raman", "gruneisen_parameter": 1.6, "slope_cm-1_per_GPa": 3.4, "kinetic_energy_and_motion": "In 52%, Se 48%"}, {"frequency_cm-1": 146, "symmetry": "E", "allowed_in": "Raman and infrared", "gruneisen_parameter": 2.6, "slope_cm-1_per_GPa": 6.9, "kinetic_energy_and_motion": "Se 68%, Ag 30%"}, {"frequency_cm-1": 178, "symmetry": "B2", "allowed_in": "Raman and infrared", "gruneisen_parameter": 1.54, "slope_cm-1_per_GPa": 4.9, "kinetic_energy_and_motion": "Se 69%, As 16%"}, {"frequency_cm-1": 191, "symmetry": "E", "allowed_in": "Raman and infrared", "gruneisen_parameter": 1.69, "slope_cm-1_per_GPa": 5.8, "kinetic_energy_and_motion": "Se 63%, In 36%; stretches In–Se"}, {"frequency_cm-1": 214, "symmetry": "A1", "allowed_in": "Raman", "gruneisen_parameter": 1.15, "slope_cm-1_per_GPa": 4.4, "kinetic_energy_and_motion": "Se 52%, In 48%; stretches In–Se"}, {"frequency_cm-1": 221, "symmetry": "E", "allowed_in": "Raman and infrared", "gruneisen_parameter": 1.24, "slope_cm-1_per_GPa": 4.9, "kinetic_energy_and_motion": "As 66%, In 32%; stretches In–As"}, {"frequency_cm-1": 223, "symmetry": "B2", "allowed_in": "Raman and infrared", "gruneisen_parameter": 1.12, "slope_cm-1_per_GPa": 4.5, "kinetic_energy_and_motion": "As 61%, In 36%; stretches In–As"}], "bulk_modulus_GPa": 56, "percent_change_of_axes_for_1_percent_of_volume": {"a": 0.33, "c": 0.33}}, "ground_state": {"method": "r²SCAN+rVV10", "program": "dft", "energy_above_hull_meV_per_atom": 15, "magnetic_order": "none"}, "notes_on_the_results": {"notes": ["A separate calculation of its harmonic spectrum, by frozen waves, found no imaginary mode at its own wavevectors."]}, "run_times": {"this_property": ["r²SCAN+rVV10 relaxation in a fixed cell, 5 runs (6 atoms, 512 k-points): from 9 s (1 step) to 18 s (4 steps) on 16 vCPUs (AMD EPYC), summing to 67 s.", "r²SCAN+rVV10 finite-difference Γ-point phonons with their ground state, 3 runs (6 atoms, 512 k-points): 3.8 to 4.2 min each on 16 vCPUs (Intel Xeon), summing to 12 min.", "Together these used 3.5 vCPU-hours."]}}